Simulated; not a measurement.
{"formula": "Y6P2TeSe3", "space_group": "C2/m", "property": "Bader charges", "method": {"name": "r²SCAN, with Bader's analysis of the density", "program": "our DFT code", "known_error": "In our tests on over 100 crystals, our DFT code's and VASP's mean charges of an element differed by 0.01 e in the median, and by about 0.3 e at most, in perchlorates, where our DFT code's match a calculation with all the electrons."}, "notes": ["Sites are numbered by element in the order of the structure's list, and are given only where an element's atoms differ by 0.05 e or more.", "A Bader charge is not an oxidation state: in a salt it's usually smaller, and in an alloy it also counts how the atoms share the space.", "Our own script averages the atoms' charges, and gives any maximum of the density on a bond between two like atoms of a non-metal or metalloid to those atoms.", "Electrons between the atoms, as in an electride, count as an atom's unless the density has a maximum there.", "The values leave out spin–orbit coupling."], "values": {"mean_charges_e": {"Y": 1.74, "P": -2.15, "Te": -1.46, "Se": -1.56}, "charges_of_unlike_sites_e": {"Se1": -1.62, "Se2": -1.52}, "mean_basin_volumes_Å3": {"Y": 16.0, "P": 31.3, "Te": 37.6, "Se": 32.8}}, "structure": {"cell": {"a": 17.898, "b": 4.089, "c": 8.269, "beta": 103.05}, "sites": [["Y", "4i", 0.1731, 0, 0.572], ["Y", "4i", 0.1752, 0, 0.1139], ["Y", "4i", 0.4889, 0, 0.7257], ["P", "4i", 0.3318, 0, 0.663], ["Te", "2a", 0, 0, 0], ["Se", "2c", 0, 0, 0.5], ["Se", "4i", 0.3384, 0, 0.1637]], "relaxed_in": "r²SCAN", "starting_structure": "a calculated one from the Alexandria database"}, "ground_state": {"method": "r²SCAN", "program": "our DFT code", "energy_above_hull_meV_per_atom": 27, "magnetic_order": "none"}, "run_times": {"this_property": ["Our DFT code, r²SCAN single point with Bader charges (12 atoms, 288 k-points): 24 s on 16 vCPUs (AMD EPYC)."]}}